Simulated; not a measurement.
{"formula": "CsCaHCl2", "space_group": "P4/mmm", "property": "band gap", "method": {"name": "HSE06, without phonons or spin–orbit coupling, but for the values that name the coupling", "program": "dft"}, "values": {"band_gap_eV": 4.68, "gap_type": "indirect", "valence_top_at": "Z", "conduction_bottom_at": "R", "least_direct_gap_eV": 4.92, "least_direct_gap_at": "R", "band_gap_with_spin_orbit_eV": 4.68}, "structure": {"cell": {"a": 5.488, "c": 4.457}, "sites": [["Cs", "1a", 0, 0, 0], ["Ca", "1d", 0.5, 0.5, 0.5], ["H", "1c", 0.5, 0.5, 0], ["Cl", "2e", 0, 0.5, 0.5]], "relaxed_in": "r²SCAN+rVV10", "starting_structure": "a calculated one from the Alexandria database"}, "ground_state": {"method": "r²SCAN+rVV10", "program": "dft", "energy_above_hull_meV_per_atom": 49, "band_gap_eV": 3.83, "magnetic_order": "none"}, "notes_on_the_results": {"notes": ["Spin–orbit coupling doesn't change the gap in r²SCAN on this structure, and so is taken not to change HSE06's."], "on_the_method": {"known_error": "In our tests on ten ionic halides to which it gave 4 to 6 eV, HSE06 was 1.1 to 2.6 eV narrower than the measured band gap."}}, "run_times": {"this_property": ["HSE06 single point with band energies (5 atoms, 54 k-points, bands at 3 k-points): 4 s on 16 vCPUs (AMD EPYC).", "r²SCAN single point, 2 runs (5 atoms): 5 s (72 k-points) and 6 s (300 k-points) on 4 vCPUs (Intel Xeon).", "r²SCAN single point with band energies, 2 runs (5 atoms, 72 k-points): 4 s (bands at 14 k-points) and 8 s (bands at 55 k-points) on 4 vCPUs (Intel Xeon).", "r²SCAN+SOC single point with band energies (5 atoms, 72 k-points, with a search for the band edges over many further k-points): 5 s on 16 vCPUs (Intel Xeon).", "Together these used 3.9 vCPU-minutes.", "Of these, the runs added for a study of the band edges with spin–orbit coupling (methods run: r²SCAN, r²SCAN+SOC) used 2.9 vCPU-minutes.", "A calculation may also rest on runs that weren't added for it."]}}